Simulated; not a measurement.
{"formula": "CoPd5Se", "space_group": "P4/mmm", "property": "relaxed structure and formation energy", "method": {"name": "r²SCAN", "program": "dft", "known_error": "On magnetic metals in our tests, it missed measured formation enthalpies by 0.08 eV per atom and volumes by 2% on average. Its competing phases and elements may have used any of our builds. Put on one zero, their energies agreed within 0.13 meV per atom in nine of ten, but about one magnetic run in fifty ended in another state."}, "notes": ["A learned potential took the relaxation's first steps, and DFT finished it. No distortion of lower symmetry was looked for, except any that an order of spins or orbitals brings, so the crystal may be unstable against one.", "The hull is built from a list of measured and predicted phases of these elements, in the same method. Most of those were relaxed by a learned potential and then loosely by DFT, which in a few left the potential's cell as it was.", "In our tests the cohesive energies of 22 transition metals missed by 0.4 eV per atom on average, and a compound carries its elements' errors in proportion.", "The states at the Fermi level are averaged over about 0.1 eV.", "A label such as Pd1 counts that element's sites, in the structure's order.", "Our list of phases has no other structure of this formula, so none was compared.", "r²SCAN can give a metal moments that are too large, or that the real one lacks, and can choose the wrong order."], "structure": {"cell": {"a": 3.947, "c": 7.022}, "sites": [["Co", "1a", 0, 0, 0], ["Pd", "1c", 0.5, 0.5, 0], ["Pd", "4i", 0, 0.5, 0.2687], ["Se", "1d", 0.5, 0.5, 0.5]], "relaxed_in": "r²SCAN", "before_relaxation": {"source": "a calculated one from the Open Quantum Materials Database", "space_group": "P4/mmm", "cell": {"a": 3.964, "c": 7.114}, "sites": [["Co", "1a", 0, 0, 0], ["Pd", "1c", 0.5, 0.5, 0], ["Pd", "4i", 0, 0.5, 0.2679], ["Se", "1d", 0.5, 0.5, 0.5]]}}, "values": {"formation_energy_eV_per_atom": -0.118, "energy_above_hull_meV_per_atom": 15, "cohesive_energy_eV_per_atom": 4.08, "band_gap_eV": 0.0, "states_at_fermi_level_per_eV_per_atom": 0.38, "unenhanced_sommerfeld_coefficient_mJ_per_K2_per_mol_of_atoms": 0.9, "density_g_per_cm3": 10.17, "volume_Å3_per_atom": 15.63, "magnetic_order": "antiferromagnetic", "kind_of_order_is_decided_in_this_method": true, "net_moment_μB_per_formula_unit": 0.0, "dimensions_of_bonding": 3, "is_polar": false, "nearest_neighbours_Å": {"Pd–Se": 2.56, "Co–Pd": 2.73, "Pd–Pd": 2.73}, "neighbours": {"Co": "12 Pd (8 at 2.73 and 4 at 2.79 Å) [cuboctahedron]", "Pd1": "8 Pd at 2.73 Å and 4 Co at 2.79 Å [cuboctahedron]", "Pd2": "2 Se at 2.56 Å, 2 Co at 2.73 Å and 7 Pd (2 at 2.73, 4 at 2.79 and 1 at 3.25 Å)", "Se": "8 Pd at 2.56 Å [SePd₈ cube]"}, "shortest_distances_of_other_pairs_Å": {"Co–Co": 3.95}, "lowest_mixture_of_other_formulas": [{"formula": "Pd7Se4", "space_group": "P2_12_12", "share_of_atoms": 0.393, "formation_energy_eV_per_atom": -0.302, "structure_is_from": "the Materials Project"}, {"formula": "CoPd2", "space_group": "I4/mmm", "share_of_atoms": 0.339, "formation_energy_eV_per_atom": -0.025, "structure_is_from": "Alexandria"}, {"formula": "CoPd8", "space_group": "I4/mmm", "share_of_atoms": 0.268, "formation_energy_eV_per_atom": -0.021, "structure_is_from": "OQMD"}], "energy_above_that_mixture_meV_per_atom": 15}, "notes_on_the_results": {"notes": ["The formation energy is relative to ferromagnetic fcc Co (lower in r²SCAN than its usual form), fcc Pd (ferromagnetic in r²SCAN, unlike the real metal; the moments lower that metal by about 10 meV per Pd atom) and trigonal Se."]}, "run_times": {"relaxation_and_ground_state": ["The learned potential PET-OMat, first guess at the structure, which DFT may not use (7 atoms): 7 s on 4 vCPUs (Intel Xeon).", "r²SCAN single point, 12 runs: from 9 s (7 atoms, 294 k-points, light settings) to 43 s (7 atoms, 810 k-points, spin-polarised) on 4 vCPUs, summing to 3.7 min.", "r²SCAN single point, 2 runs (14 atoms, spin-polarised): 12 s (392 k-points) and 16 s (192 k-points, light settings) on 16 vCPUs (AMD EPYC).", "r²SCAN relaxation (7 atoms, 384 k-points, spin-polarised, 5 steps): 10 s on 16 vCPUs (AMD EPYC).", "r²SCAN single point with band energies (14 atoms, 392 k-points, bands at 123 k-points, spin-polarised): 33 s on 16 vCPUs (AMD EPYC).", "Together these used 34 vCPU-minutes."]}}